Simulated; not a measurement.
{"formula": "Ag2GaAlTe4", "space_group": "I-4", "property": "band gap under pressure", "method": {"name": "r²SCAN+rVV10, from cells of slightly less and more volume with the shape and atoms relaxed, at 0 K", "program": "dft", "known_error": "In our tests of r²SCAN on nine mostly stiff crystals without moments, the gap's dE/d ln V was on average 1.0 eV from the measured one and its dE/dP 7 meV per GPa, though a soft crystal's error per GPa can be many times that."}, "notes": ["The slopes leave out spin–orbit coupling, which can change them.", "The remaining notes are on the crystal's structure and ground state.", "r²SCAN+rVV10 puts Cu's and Ag's filled d levels too high, so such a compound's gap is typically 0.6 to 1.1 eV too narrow, and can close.", "With spin–orbit coupling a gap in r²SCAN+rVV10 is usually too narrow, so it needn't be nearer the real one than the gap without."], "structure": {"cell": {"a": 6.338, "c": 12.03}, "sites": [["Ag", "2a", 0, 0, 0], ["Ag", "2c", 0, 0.5, 0.25], ["Ga", "2b", 0, 0, 0.5], ["Al", "2d", 0, 0.5, 0.75], ["Te", "8g", 0.2304, 0.25, 0.6254]], "relaxed_in": "r²SCAN+rVV10", "starting_structure": "a calculated one from the Open Quantum Materials Database"}, "values": {"gap_slope_with_pressure_meV_per_GPa": 75.5, "gap_slope_with_log_volume_eV": -3.74, "least_direct_gap_slope_with_log_volume_eV": -3.74, "hydrostatic_bulk_modulus_GPa": 49.6}, "ground_state": {"method": "r²SCAN+rVV10", "program": "dft", "energy_above_hull_meV_per_atom": 1, "band_gap_eV": 1.19, "band_gap_with_spin_orbit_eV": 1.02, "magnetic_order": "none"}, "notes_on_the_results": {"notes": ["With 2% less and more volume (steps of 0.02 in ln V), and the shape and atoms relaxed, the pressure changes by +1.04 and −0.94 GPa, which is a bulk modulus of 49.6 GPa. Each 1% of volume changes a by 0.31% and c by 0.37%.", "The r²SCAN+rVV10 gap changes by +76 meV when squeezed and by −74 meV when stretched, so dE/d ln V is −3.74 eV and dE/dP is 75.5 meV per GPa.", "The gap stays direct, so the least direct gap has nearly the same slope."]}, "run_times": {"this_property": ["r²SCAN+rVV10 relaxation in a fixed cell, 7 runs (8 atoms, 144 k-points): from 10 s (1 step) to 31 s (3 steps) on 16 vCPUs (AMD EPYC), summing to 2.4 min.", "r²SCAN+rVV10 single point with band energies, 3 runs (8 atoms, 36 k-points, bands at 37 k-points): 21 to 22 s each on 4 vCPUs (AMD EPYC), summing to 65 s.", "Together these used 42 vCPU-minutes."]}}